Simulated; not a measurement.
{"formula": "Mg4Te3Se", "space_group": "P-4m2", "property": "phonon-limited carrier mobility", "of": {"carriers": "holes"}, "method": {"name": "Iterated Boltzmann equation with all phonons and electron–phonon matrix elements in PBEsol at the structure given, dipoles and quadrupoles included, on bands that our own script fitted to HSE06's, with spin–orbit coupling in the bands but not in the permittivities", "program": "ABINIT 10.8.3, and our DFT code for HSE06's bands", "known_error": "It leaves out defects, dopants and two-phonon scattering, and in our tests on ten mobilities it gave 0.7 to 3.2 times the measured value, and typically 1.7 times."}, "notes": ["The conductivity mass is the harmonic mean over three axes.", "Values without an axis are means over directions.", "The acoustic phonons' share is that of the resistivity's mean over directions, on the coarser mesh of wavevectors.", "The remaining notes are on the crystal's structure and ground state.", "The gap in r²SCAN+rVV10 is typically 20 to 30% too narrow, by our tests.", "With spin–orbit coupling a gap in r²SCAN+rVV10 is usually too narrow, so it needn't be nearer the real one than the gap without."], "structure": {"cell": {"a": 4.474, "c": 12.545}, "sites": [["Mg", "2g", 0, 0.5, 0.1313], ["Mg", "2g", 0, 0.5, 0.6075], ["Te", "1a", 0, 0, 0], ["Te", "2f", 0.5, 0.5, 0.2622], ["Se", "1d", 0, 0, 0.5]], "relaxed_in": "r²SCAN+rVV10", "starting_structure": "a calculated one from the Materials Project"}, "values": {"drift_mobility_300K_cm2_per_V_s": 33, "drift_mobility_by_axis_300K_cm2_per_V_s": {"a": 41, "c": 17}, "weighted_mobility_300K_cm2_per_V_s": 25, "diffusion_coefficient_300K_cm2_per_s": 0.85, "momentum_relaxation_time_300K_fs": 18, "acoustic_branches_share_of_resistance_to_nearest_5_percent": 5, "conductivity_mass_300K_in_electron_masses": 0.99, "conductivity_mass_by_axis_300K_in_electron_masses": {"a": 0.81, "c": 1.8}, "density_of_states_mass_of_all_valleys_300K_in_electron_masses": 0.83, "effective_density_of_states_300K_1e19_per_cm3": 1.9, "modelled_seebeck_coefficient_at_1e18_per_cm3_300K_microvolt_per_K": 430, "modelled_highest_power_factor_300K_microwatt_per_cm_K2": 3.3, "electronic_permittivity": 4.8, "static_permittivity": 7.3, "highest_phonon_energy_meV": 38}, "ground_state": {"method": "r²SCAN+rVV10", "program": "our DFT code", "energy_above_hull_meV_per_atom": 19, "magnetic_order": "none"}, "notes_on_the_results": {"notes": ["Te and Se are ordered here on sites with like surroundings, over which a real sample may mix them at random. The mobility is the ordered model's. Order can split the bands' edges, and scattering by disorder is left out, so the disordered alloy's may be several times lower.", "The holes lie in one valley at Γ.", "The permittivities are PBEsol's, with its gap widened by 0.93 eV, as much as HSE06 widens it between PBEsol's edges. 1/ε∞ − 1/ε₀, together with the polar phonons' energy, sets how strongly those of long wavelength scatter. At shorter wavelengths the scattering keeps more of PBEsol's own screening.", "The Seebeck coefficient and the power factor are from a model with these carriers alone, in which the conductivity is a power of the energy, fitted to the Boltzmann equation's solution. The power factor is the highest within the doping that the model covers, at about 3 × 10¹⁹ per cm³. The model leaves out scattering by dopants, screening by their carriers, and phonon drag. In our tests on 19 samples of seven crystals, within the doping that it covers, the model gave 0.3 to 1.4 times the measured Seebeck coefficients, and typically 0.8 times. It gave 1.2 to 6 times four measured power factors.", "With PBEsol's own bands (conductivity mass 1 mₑ) and electronic permittivity (5.5), the mobility would be about the same. With a third as many wavevectors for the carriers, the mobility is 6% higher. That is for the mean. The coarser mesh gives 42 in the basal plane and 20 along c."]}, "run_times": {"this_property": ["ABINIT, PBEsol search for band valleys with its ground state (8 atoms, bands with spin–orbit coupling): 14 min on 32 vCPUs (Intel Xeon).", "ABINIT, PBEsol DFPT electron–phonon coupling with its ground state and iterative Boltzmann mobilities (8 atoms, 32-point q-mesh, k-meshes up to 48×48×8 near the band edge, bands with spin–orbit coupling): 2.4 h on 60 vCPUs (AMD EPYC)."]}}